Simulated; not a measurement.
{"step": "Mo(NH3)Br* → Mo(HBr)(NH2)*", "face": "β-Mo₂N(001)", "about": "Part of a network of reactions for the thermal atomic layer deposition of Mo2N on itself. The slab was cut from the crystal at rev-vdW-DF2's lattice (a = 4.244, c = 7.987 Å), and is 10.3 Å thick, with its lowest 67% of atoms held and Mo and N outermost. In rev-vdW-DF2 it had the lowest surface energy of 12 endings with the film's own formula, of 8 low-index faces that aren't polar, each in its smallest cell. In rev-vdW-DF2's tests of this slab with Cl, CO and an adatom, a finer k-mesh than the energies' moved an energy of adsorption by up to 0.03 eV (1.3%), a wider cell (where the site was the same) by 0.01 eV (0.4%), and more held layers by 0.01 eV (0.6%), where the percentages are of those energies' mean size. In rev-vdW-DF2 3.5% of the bulk crystal's phonon modes are imaginary, down to 125i cm⁻¹, so it may distort, though this slab didn't. By that functional's static energies this ending would take up more N wherever the film is stable, so a lone fragment here binds to a face that would probably be partly covered. Vibrations are taken on a rigid slab, so by the reduced mass the stretch of a bond to one of its N, other than H's, can be a quarter or more too low. The film is taken to be this form of the crystal, though it may grow in another, or be amorphous.", "method": "Plane-wave PAW DFT in our DFT code. rev-vdW-DF2 made the structures and vibrations, from starts that learned potentials proposed, and r²SCAN+rVV10, optB88-vdW and RPBE are single points on those structures. optB88-vdW is close kin to rev-vdW-DF2, so their agreement shows little, and RPBE has no dispersion, so it binds large fragments too weakly. A star marks what is adsorbed. Each fragment is alone in its cell on a clean face, where a film that grows is crowded and rough. Energies are electronic, with no zero-point energy unless they say so. The slab is Mo72N36, with its lowest 72 atoms held, in a cell of 1.08 nm² by 27.5 Å, with a dipole correction. Its k-mesh is 2×2 shifted for structures and 3×3 shifted for energies, which are extrapolated from a Gaussian smearing of 0.2 eV. Each energy had a search for lower electronic states. rev-vdW-DF2's also tested for a magnet, and the other methods have spin only where it found one. Wavenumbers are with the slab held still, so by the reduced mass the stretch of a bond to one of its atoms is too low, by up to about half where that atom is much the lighter. Reactants and products are each at their lowest found, and apart, from runs that aren't among those timed here. Atoms count as bonded within 1.22 times the sum of their covalent radii plus 0.1 Å, and hollows of different stacking aren't told apart.", "search": "The learned potential PET-MAD began 36 scans and 80 guesses with the bonds half made, and refined the lowest. Another learned potential climbed from 32 copies of the lowest tops. DFT tried 1 of the lowest paths, and a lower one may exist. Moves between sites and conformers are taken to be faster than the step. One calculator jumped between all these structures, which is the likely cause of any warning on its trajectory's energy.", "known_errors": ["Against 15 barriers of small molecules on Ru, Rh, Ir and NiAl, derived from measurements (three are those of functionals that match molecular beams, one of them RPBE), the mean absolute error was 0.41 eV (46% of the mean size) in rev-vdW-DF2, 0.50 (55%) in r²SCAN+rVV10, 0.35 (39%) in optB88-vdW and 0.16 (18%) in RPBE. On average rev-vdW-DF2 put the 7 from the gas 0.56 eV (77%) too low, the 5 splittings on the surface 0.29 eV (31%) too low and the 3 recombinations 0.28 eV (22%) too high. In rev-vdW-DF2, 29 differences between them of over 0.2 eV (0.87 on average) were 58% off, and 86% had the right sign. So rev-vdW-DF2 missed our pass mark (0.2 eV and 25%, with differences under 50% off and 85% right in sign). RPBE met it. Trends between faces are barely tested. No measured case had a halogen, a precursor or a large ligand, or was on Mo or a silicide.", "In all 26 whole reactions that were checked against tabulated enthalpies (of metal halides, carbonyls and RuO₄), all four methods put the way from the gaseous precursor to the film too far uphill, by a mean 1.6 to 1.9 eV a molecule (47% to 57% of the mean size). Their spread doesn't show this error, and how it's shared among the steps is unknown.", "A random 162 steps were searched again on PET-MAD alone, about three times as hard and from another seed. In rev-vdW-DF2 its top was over 0.1 eV lower (about 14% of a typical barrier) in 24, and that much higher in 11. Only 10 of the lower ones were converged saddles that lead to the products, and those were at most 0.5 eV lower.", "As a test of the program alone, VASP made r²SCAN+rVV10 single points on the same structures for 1099 steps of smaller fragments without spin. Its barriers differed from our DFT code's by a mean 0.004 eV (0.6% of their mean size), and by at most 0.03."], "outcome": "On the lowest proposed path DFT couldn't converge this step's saddle, so the barrier is only an estimate, which may be too high or too low. The top is no stationary point: DFT relaxed it with its reacting coordinates held where PET-MAD's path was highest, and with springs on any other bond within the adsorbate that was about to part. Its distances from the slab were held too, as a first relaxation slid away from that point or was otherwise unsound. ", "reaction_energy_eV": {"rev-vdW-DF2": 1.55, "r²SCAN+rVV10": 1.76, "optB88-vdW": 1.49, "RPBE": 1.58, "range": "0.27 eV, 17% of their mean size (0.27 eV without RPBE)", "signs": "agree"}, "in_rev-vdW-DF2": {"apart": {"Mo(NH3)Br*": "Mo to 5 Mo; Br to 1 Mo", "Mo(HBr)(NH2)*": "Mo to 4 Mo; N to 1 Mo"}, "at_the_top": {"bonds_to_the_slab_Å": {"Mo1–Mo(s)": [2.42, 2.48, 2.72, 2.73, 3.25], "Br2–Mo(s)": [2.76]}, "own_bonds_Å": {"Mo1–Br2": 3.04, "Mo1–N3": 2.01, "N3–H4": 1.02, "Br2–H5": 1.45, "N3–H6": 1.02}, "bader_charge_e": -0.02, "bader_charges_e": {"Mo1": 0.47, "Br2": -0.13, "N3": -1.18, "H4": 0.33, "H5": 0.14, "H6": 0.36}, "work_function_eV": {"clean": 4.15, "with_it": 3.67}, "d_band_centre_of_the_bonded_atoms_when_clean_eV": -0.33, "largest_move_of_a_slab_atom_Å": 0.14, "wavenumbers_cm-1": "257i 135i 49i 51 83 104 116 125 192 217 349 512 548 575 1497 2307 3343 3426"}}, "run_times": ["a search for a fragment's poses with the learned potential PET-MAD (114 atoms): 600 s on 16 vCPUs (AMD EPYC).", "a search for a step's saddles with the learned potential PET-MAD (114 atoms): 5,895 s on 16 vCPUs (Intel Xeon).", "rev-vdW-DF2 search for a saddle and its ends in our DFT code, with the learned potential PET-MAD choosing the steps, 2 runs (114 atoms): 2,936 to 11,441 s each on 16 vCPUs (Intel Xeon).", "rev-vdW-DF2 relaxation of a slab in our DFT code (108 atoms): 56 s on 16 vCPUs (AMD EPYC).", "rev-vdW-DF2 single point on a slab in our DFT code, with a search for lower electronic states, 3 runs (108 to 114 atoms): 31 to 1,487 s each on 16 vCPUs (AMD EPYC, Intel Xeon).", "r²SCAN+rVV10 single point on a slab in our DFT code, with a search for lower electronic states, 2 runs (108 to 114 atoms): 227 to 315 s each on 16 vCPUs (AMD EPYC).", "optB88-vdW single point on a slab in our DFT code, with a search for lower electronic states, 2 runs (108 to 114 atoms): 95 to 119 s each on 16 vCPUs (AMD EPYC, Intel Xeon).", "RPBE single point on a slab in our DFT code, with a search for lower electronic states, 2 runs (108 to 114 atoms): 83 to 122 s each on 16 vCPUs (AMD EPYC, Intel Xeon).", "searches for saddles and their ends with a learned potential, and not DFT (114 atoms): 55 s on one shared H100.", "rev-vdW-DF2 relaxation of a held top in our DFT code, with the learned potential PET-MAD choosing the steps (114 atoms): 293 s on 16 vCPUs (Intel Xeon).", "rev-vdW-DF2 force constants of an adsorbate by finite differences in our DFT code (114 atoms): 2,230 s on 16 vCPUs (Intel Xeon)."]}